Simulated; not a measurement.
{"formula": "Mg2BrCl3", "space_group": "R-3m", "property": "point defect", "of": {"defect": "interstitial Cl"}, "method": {"name": "DD-RSH-CAM supercell at one k-point, with the atoms held where r²SCAN+rVV10 left them after a search in PBEsol, and corrected for its size", "program": "VASP 6.6.1, with our DFT code for the band gap and the permittivities, and pydefect 0.10.1 for the correction"}, "notes": ["Charges from +1 to −1 were calculated, in a supercell of 48 atoms whose images lie 10.4 Å apart. There, at one mean-value k-point, away from Γ, VASP relaxed nine defect structures with PBEsol, and then, with r²SCAN+rVV10, the best at each charge that the defect held. A relaxation stops, often at its first step in the second functional, once it is predicted to gain under 4 meV more in the first or 8 meV in the second, and that gain is counted. One that runs out of steps may have up to 50 meV left. The size correction (after Kumagai and Oba) uses a static permittivity of 3.5 to 6.3 by axis.", "Each charge's spin was chosen at a k-point that splits degenerate levels, and in PBEsol unless another came close there, so a higher one may be the true one. Only its likeliest places were calculated, so a lower one may have been missed. Only the nearest neighbours are listed, so longer bonds may be left out.", "The remaining notes are on the crystal's structure and ground state.", "The gap of a halide in r²SCAN+rVV10 is typically 25 to 35% too narrow, by our tests."], "caution": "Some of these results are doubtful; see the notes after them.", "values": {"host_band_gap_eV": 8.42, "stable_charges": [1, 0, -1], "transition_levels": [{"charges": "+1/0", "above_valence_band_eV": 2.98, "below_conduction_band_eV": 5.44}, {"charges": "0/-1", "above_valence_band_eV": 3.57, "below_conduction_band_eV": 4.85}]}, "structure": {"cell": {"a": 7.346, "c": 18.01}, "sites": [["Mg", "3a", 0, 0, 0], ["Mg", "9e", 0.5, 0, 0], ["Br", "6c", 0, 0, 0.2459], ["Cl", "18h", 0.1657, 0.8343, 0.5921]], "relaxed_in": "r²SCAN+rVV10", "starting_structure": "a calculated one from the Alexandria database"}, "ground_state": {"method": "r²SCAN+rVV10", "program": "our DFT code", "energy_above_hull_meV_per_atom": 5, "magnetic_order": "none"}, "notes_on_the_results": {"notes": ["VASP then ran DD-RSH-CAM on three of the defect's structures and on the perfect cell, with the atoms held. Those are the states that were stable in r²SCAN or might become so, and the hybrid hasn't tested any other charge. The valence-band top is the perfect cell's highest level, moved by r²SCAN's step from its k-point to the true top, and the gap of 8.4 eV is DD-RSH-CAM's by our DFT code. DD-RSH-CAM's share of exact exchange falls from 100% at short range to 35% at long range, which is the inverse of the crystal's electronic permittivity, and is half way between at 0.4 Å.", "As the Fermi level rises through the gap, the defect's charge goes from +1 to 0, then −1. (+1/0) lies 2.98 eV above the valence-band top and 5.44 eV below the conduction-band bottom. (0/−1) lies 3.57 eV above the valence-band top and 4.85 eV below the conduction-band bottom.", "Counting from the valence-band top, the study from r²SCAN+rVV10's energies, in HSE06's gap of 6.5 eV, has (+1/0) at 2.03 eV; (0/−1) at 2.51 eV. That puts (+1/0) 4.49 eV and (0/−1) 4.01 eV below HSE06's conduction-band bottom.", "At a charge of −1, it has 3 Mg at 2.55 Å and 3 Cl at 2.82 Å. At a charge of 0, with one unpaired electron and 92% of the atoms' spin on two Cl, it has 1 Mg at 2.37 Å and 1 Cl at 2.40 Å, and one Cl atom has moved 1.2 Å away from it. At a charge of +1, it has 1 Br at 2.27 Å and 1 Cl at 2.33 Å.", "At a charge of +1, DD-RSH-CAM leaves a force of 1.1 eV/Å, net of any in the perfect cell, on an atom, so that state might gain up to some tenths of an eV by relaxing."], "on_the_method": {"known_error": "This sort of defect wasn't checked systematically, but donors' levels deeper than 0.1 eV were 0.4 eV from measured ones on average, and anion vacancies' 0.2 eV."}}, "run_times": {"this_property": ["Our DFT code, r²SCAN DFPT permittivity and Born charges with their ground state (12 atoms, 3×3×3 k-mesh, further k-points of its own for the field's response): 24 s on 4 vCPUs (Intel Xeon).", "Our DFT code, RPA@r²SCAN dielectric matrix at one q-point with its ground state (12 atoms, 4 k-points, 1,170 empty bands, 150 eV screening cutoff): 26 s on 16 vCPUs (Intel Xeon).", "Our DFT code, DD-RSH-CAM single point (12 atoms, 25 k-points): 38 s on 16 vCPUs (Intel Xeon).", "Our DFT code, r²SCAN single point, 2 runs (12 atoms): 6 s (3×3×3 k-mesh) and 7 s (5×5×5 k-mesh) on 4 vCPUs.", "Our DFT code, r²SCAN single point with band energies, 3 runs (12 atoms): from 6 s (3×3×3 k-mesh, bands at 3 k-points) to 8 s (4×4×4 k-mesh, bands at 4 k-points) on 4 vCPUs, summing to 22 s.", "Our DFT code, HSE06 single point (12 atoms, 25 k-points): 17 s on 16 vCPUs (Intel Xeon).", "Our DFT code, r²SCAN DFPT Γ-point phonons, permittivity and Born charges with their ground state (12 atoms, 3×3×3 k-mesh, further k-points of its own for the field's response): 21 s on 16 vCPUs (Intel Xeon).", "pydefect, finite-size charge corrections, 11 runs: 2 to 3 s each on 4 vCPUs, summing to 23 s.", "Its runs, timed or not, include those on the perfect crystal, and the semilocal search for the defect's structures."]}}